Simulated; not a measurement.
{"material": "ZrO2 with Ba on 3.12% of the cation sites and compensating vacancies on 1.56% of the O sites, as a (001) film at +3% biaxial strain", "series": ["Fluorite oxides with 1 Ba on cation sites and 1 anion vacancy, in a cell of 32 formula units, as a (001) film at +3% strain: the host changes", "ZrO2 with 1 X on cation sites and 1 anion vacancy, in a cell of 32 formula units, as a (001) film at +3% strain: the element X changes", "ZrO2 with 1 Ba on cation sites and 1 anion vacancy, in a cell of 32 formula units, as a (001) film: the strain changes"], "method": "Plane-wave PAW DFT in our DFT code, with static nuclei, in a neutral periodic cell of 32 formula units, Zr31BaO63. Structures were searched with the learned potential PET-MAD, which also proposed the steps, and relaxed on r²SCAN+rVV10's forces at the k-point (¼, ¼, ¼). Values in r²SCAN, PBEsol and LDA are each relaxed again in that functional, on its own lattice, and HSE06's are single points on the r²SCAN+rVV10 structures. Energies, gaps and charges are taken on four k-points that include Γ, after a search for lower electronic states, which also tries spin in the main method, and in the others if the gap is narrow. A gap is between the last filled and the first empty level there, a defect's included. The smooth cutoff is centred at 570 eV, or 510 eV in HSE06. The film is a bulk cell with no surfaces, whose plane is held at this strain from the same composition's stress-free polar phase (positive is tensile). It can stretch and shear out of that plane. The polar phase's long axis is a, its polar and spacer layers alternate along b, and its polar axis is c. Space groups are those of the pure oxides. Each phase was tested for a plateau by relaxing its atoms further, towards 0.001 eV/Å, and then its cell if they moved, and any fall of over 0.5 meV per formula unit was kept. The cations are in one fixed quasi-random arrangement. Coordinations are Hoppe's effective ones, with their weighted bond lengths. PET-MAD tried each compensating vacancy or guest anion on each site in turn, separately in each stress-free phase. The search for the tetragonal phase leans against forms in which Hf and Zr lose their eighth bond, and of two searches for a sevenfold phase, one that keeps it whole is preferred to one that half collapses. Each rival phase is clamped to the same plane, in the lowest of the orientations that fit it best. The polar phase has the film's named orientation, and is listed again in its own lowest one, which is the fair match for its rivals. Lattices are in the first one's axes. The orientations that are tried follow the pure phase's shape and symmetry, so with dopants or vacancies an untried one can lie lower. The other methods keep the main one's orientations, which needn't be their lowest, as the functionals differ in how far they favour a denser one. A phase that wasn't found may last in an orientation that fits less well. Two cells' levels are lined up by the mean electrostatic potential at their O atoms. There is no vibrational, surface or interface energy.", "known_errors": ["The checks against measurements give mean differences, for r²SCAN+rVV10 unless another method is named. Our marks were set beforehand. A value's is in brackets, and changes between compositions or stresses have to be within 50% of their size, with 80% going the right way.", "The polar phase's lattice constants, against measured ones of HfO2 with Ce, Y or Zr and of ZrO2: 0.6% off on 16 values (mark 1%). This met our marks.", "The HSE06 gap, against a film of Hf0.5Zr0.5O2: 6% too high on 1 value (mark 10%). This met our marks.", "The tetragonal phase's energy over the monoclinic's at 0 K, against the heats of that change in hot HfO2 and ZrO2: 28% too high on 2 values (mark 30%); the change is 98% off. This missed our marks.", "Whether the dopants with which one lab found a high remanent polarisation (Y, La, Sr, Ba, Nd, Sm and Er) favour polar over monoclinic HfO2, at 6.25%, more than those with a low one (Al, Ga, In, Mg, Co and Ni): 42 of 42 pairs go the right way. This met our marks. The order within either group wasn't tested.", "Which way HfO2's phases move with more Y, Sr, Ba, Mg or Ce, against experiment: 5 of 6 go the right way. This met our marks. The wrong one is Mg's.", "Other dopants weren't checked, nor the effects of vacancies or strain.", "VASP's r²SCAN+rVV10 differs by 6% on 23 energies (of 36 meV per formula unit on average).", "In undoped crystals, on 33 energies (of 47 meV per formula unit on average), the differences from the RPA are 6% for r²SCAN+rVV10, 33% for r²SCAN, 13% for PBEsol, 35% for LDA and 50% for HSE06.", "A doped cell's stress-free phases are searched twice, the second time harder. So a lower form may remain.", "Another quasi-random arrangement of the dopants changed 84 energies between phases by 24% on average, and 28 meV per formula unit at most."], "doubts": ["Some of these results are doubtful; see the notes after them."], "energy_over_the_polar_phase_meV_per_formula_unit": {"monoclinic (P2₁/c)": {"r²SCAN+rVV10": -75.3, "PBEsol": -92.4, "LDA": -84.7, "HSE06": -104.0, "methods_agree_on_the_sign": "yes among these, but the polar phase isn't kept in r²SCAN"}, "antipolar orthorhombic (Pbca)": {"r²SCAN+rVV10": -33.4, "PBEsol": -30.3, "LDA": -36.8, "HSE06": -19.3, "methods_agree_on_the_sign": "yes among these, but the polar phase isn't kept in r²SCAN"}, "best-oriented polar": {"r²SCAN+rVV10": -25.5, "PBEsol": -23.5, "LDA": -24.6, "HSE06": -25.1, "methods_agree_on_the_sign": "yes among these, but the polar phase isn't kept in r²SCAN"}}, "lowest_of_these": {"r²SCAN+rVV10": "monoclinic", "PBEsol": "monoclinic", "LDA": "monoclinic", "HSE06": "monoclinic"}, "changes": {"from": "ZrO2 with Ba on 3.12% of the cation sites and compensating vacancies on 1.56% of the O sites, as a (001) film at 0% biaxial strain", "the monoclinic (P2₁/c) phase's energy over that of the polar phase in the film's named orientation, in meV per formula unit": {"r²SCAN+rVV10": -58.2, "PBEsol": -59.8, "LDA": -63.7, "HSE06": -65.7, "methods_agree_on_the_sign": "yes among these, but the polar phase isn't kept in r²SCAN"}, "the antipolar orthorhombic (Pbca) phase's energy over that of the polar phase in the film's named orientation, in meV per formula unit": {"r²SCAN+rVV10": -20.3, "PBEsol": -19.7, "LDA": -24.6, "HSE06": -11.4, "methods_agree_on_the_sign": "yes among these, but the polar phase isn't kept in r²SCAN"}, "the best-oriented polar phase's energy over that of the polar phase in the film's named orientation, in meV per formula unit": {"r²SCAN+rVV10": -25.5, "PBEsol": -23.5, "LDA": -24.6, "HSE06": -25.1, "methods_agree_on_the_sign": "yes among these, but the polar phase isn't kept in r²SCAN"}, "the polar phase's gap, in eV": {"r²SCAN+rVV10": -0.23, "PBEsol": -0.19, "LDA": -0.28, "HSE06": -0.23, "methods_agree_on_the_sign": "yes among these, but the polar phase isn't kept in r²SCAN"}, "the polar phase's last filled and first empty levels, in eV": {"HSE06": [0.03, -0.21]}}, "phases": {"polar orthorhombic (Pca2₁)": {"search": "PET-MAD relaxed 17 starts, of which 17 kept this phase, and r²SCAN+rVV10 refined 1.", "r²SCAN+rVV10": {"a_b_c_A": [5.45, 5.214, 5.03], "angles_deg": [90.1, 89.9, 90.0], "volume_per_cation_site_A3": 35.73, "by_element": {"Ba": {"coordination": 7.0, "bond_A": 2.629, "bader_charge_e": 1.54}, "Zr": {"coordination": 6.2, "bond_A": 2.15, "bader_charge_e": 2.69}, "O": {"coordination": 3.1, "bond_A": 2.152, "bader_charge_e": -1.35}}, "mean_anion_shifts_from_fluorite_A": {"tetragonal_along_a": 0.401, "polar_along_c": 0.237, "antipolar_along_c": 0.254}, "mean_stress_in_the_plane_GPa": 9.9, "rms_shift_from_the_pure_phase_A": 0.15}, "PBEsol": {"a_b_c_A": [5.434, 5.204, 5.015], "angles_deg": [90.1, 89.8, 90.0]}, "LDA": {"a_b_c_A": [5.389, 5.168, 4.963], "angles_deg": [90.1, 90.0, 90.0]}, "gap_eV": {"r²SCAN+rVV10": 3.99, "PBEsol": 3.51, "LDA": 3.42, "HSE06": 5.06}, "lowest_sites_found": [{"what": "anion vacancy", "bonded_sites": ["Ba", "Zr", "Zr"], "nearest_dopant_A": 2.1}]}, "monoclinic (P2₁/c)": {"search": "PET-MAD relaxed 18 starts, of which 18 kept this phase, and r²SCAN+rVV10 refined 2.", "r²SCAN+rVV10": {"a_b_c_A": [5.45, 5.214, 5.125], "angles_deg": [90.2, 99.4, 90.0], "volume_per_cation_site_A3": 35.93, "by_element": {"Ba": {"coordination": 5.8, "bond_A": 2.549, "bader_charge_e": 1.55}, "Zr": {"coordination": 6.5, "bond_A": 2.142, "bader_charge_e": 2.68}, "O": {"coordination": 3.3, "bond_A": 2.146, "bader_charge_e": -1.34}}, "mean_stress_in_the_plane_GPa": 3.0}, "r²SCAN": {"a_b_c_A": [5.467, 5.227, 5.141], "angles_deg": [90.2, 99.4, 90.0]}, "PBEsol": {"a_b_c_A": [5.434, 5.204, 5.12], "angles_deg": [90.2, 99.7, 90.0]}, "LDA": {"a_b_c_A": [5.389, 5.168, 5.079], "angles_deg": [90.2, 99.8, 90.0]}, "gap_eV": {"r²SCAN+rVV10": 4.14, "r²SCAN": 4.17, "PBEsol": 3.62, "LDA": 3.59, "HSE06": 5.22}, "last_filled_and_first_empty_levels'_shifts_from_the_polar_phase_eV": {"HSE06": [-0.02, 0.14]}, "lowest_sites_found": [{"what": "anion vacancy", "bonded_sites": ["Ba", "Zr", "Zr"], "nearest_dopant_A": 2.1}]}, "antipolar orthorhombic (Pbca)": {"search": "PET-MAD relaxed 17 starts, of which 17 kept this phase, and r²SCAN+rVV10 refined 1.", "r²SCAN+rVV10": {"a_b_c_A": [5.45, 5.214, 4.924], "angles_deg": [89.8, 89.8, 90.0], "volume_per_cation_site_A3": 34.98, "by_element": {"Ba": {"coordination": 7.3, "bond_A": 2.665, "bader_charge_e": 1.55}, "Zr": {"coordination": 6.6, "bond_A": 2.162, "bader_charge_e": 2.68}, "O": {"coordination": 3.3, "bond_A": 2.16, "bader_charge_e": -1.34}}, "mean_stress_in_the_plane_GPa": 9.0}, "r²SCAN": {"a_b_c_A": [5.467, 5.227, 4.939], "angles_deg": [89.8, 89.8, 90.0]}, "PBEsol": {"a_b_c_A": [5.434, 5.204, 4.913], "angles_deg": [89.8, 89.8, 90.0]}, "LDA": {"a_b_c_A": [5.389, 5.168, 4.871], "angles_deg": [89.8, 89.8, 90.0]}, "gap_eV": {"r²SCAN+rVV10": 4.14, "r²SCAN": 4.14, "PBEsol": 3.61, "LDA": 3.61, "HSE06": 5.23}, "last_filled_and_first_empty_levels'_shifts_from_the_polar_phase_eV": {"HSE06": [-0.15, 0.02]}, "lowest_sites_found": [{"what": "anion vacancy", "bonded_sites": ["Ba", "Zr", "Zr"], "nearest_dopant_A": 2.0}]}, "tetragonal (P4₂/nmc)": {"search": "PET-MAD relaxed 1 start, of which 0 kept this phase, and r²SCAN+rVV10 refined 1.", "not_found": "In r²SCAN+rVV10 it distorted past our own limits for counting it as that phase. It ended 0.43 Å rms from the pure tetragonal phase, with 10 atoms over 0.7 Å from its sites, and 35% of the way to the antipolar phase. That end lies at -31.3 meV per formula unit from the polar phase."}, "best-oriented polar": {"search": "PET-MAD relaxed 18 starts, of which 18 kept this phase, and r²SCAN+rVV10 refined 1.", "r²SCAN+rVV10": {"a_b_c_A": [5.45, 5.214, 4.98], "angles_deg": [90.1, 90.0, 90.0], "volume_per_cation_site_A3": 35.38, "by_element": {"Ba": {"coordination": 6.8, "bond_A": 2.621, "bader_charge_e": 1.54}, "Zr": {"coordination": 6.3, "bond_A": 2.149, "bader_charge_e": 2.68}, "O": {"coordination": 3.2, "bond_A": 2.15, "bader_charge_e": -1.34}}, "mean_stress_in_the_plane_GPa": 7.5}, "r²SCAN": {"a_b_c_A": [5.467, 5.227, 5.004], "angles_deg": [90.1, 90.0, 90.0]}, "PBEsol": {"a_b_c_A": [5.434, 5.204, 4.966]}, "LDA": {"a_b_c_A": [5.389, 5.168, 4.918]}, "gap_eV": {"r²SCAN+rVV10": 4.21, "r²SCAN": 4.26, "PBEsol": 3.69, "LDA": 3.65, "HSE06": 5.3}, "last_filled_and_first_empty_levels'_shifts_from_the_polar_phase_eV": {"HSE06": [-0.11, 0.13]}}, "non-polar orthorhombic (Pbcn)": {"not_found": "It wasn't found without stress, so it wasn't tried as a film."}}, "r²SCAN+rVV10_structure_of_the_polar_phase": {"cell_A": [[10.9, 0.0, 0.0], [0.0, 10.428, 0.0], [0.024, -0.024, 10.059]], "fractional_positions": {"Ba": "0.9914 0.9769 0.9838", "Zr": "0.0170 0.0083 0.5036; 0.9870 0.2396 0.2452; 0.9860 0.2496 0.7558; 0.0199 0.5114 0.0062; 0.0189 0.4980 0.4963; 0.9853 0.7408 0.2579; 0.9925 0.7308 0.7275; 0.2313 0.0072 0.2498; 0.2405 0.0091 0.7497; 0.2593 0.2410 0.9971; 0.2656 0.2413 0.4999; 0.2380 0.5073 0.2499; 0.2381 0.5067 0.7516; 0.2727 0.7457 0.0034; 0.2716 0.7483 0.5021; 0.5129 0.0112 0.0011; 0.5174 0.0099 0.4984; 0.4818 0.2438 0.2481; 0.4862 0.2453 0.7495; 0.5113 0.5043 0.0008; 0.5149 0.5054 0.5032; 0.4866 0.7444 0.2520; 0.4896 0.7451 0.7492; 0.7360 0.0140 0.2455; 0.7357 0.0130 0.7451; 0.7598 0.2512 0.0049; 0.7696 0.2453 0.5008; 0.7335 0.5049 0.2560; 0.7380 0.5117 0.7521; 0.7473 0.7394 0.0118; 0.7641 0.7489 0.5019", "O": "0.1425 0.1449 0.1296; 0.1064 0.1377 0.3745; 0.1463 0.1343 0.6189; 0.1206 0.1610 0.8662; 0.0704 0.4067 0.1741; 0.1833 0.4024 0.4231; 0.0732 0.4071 0.6720; 0.1852 0.4147 0.9261; 0.1475 0.6389 0.1233; 0.1061 0.6323 0.3735; 0.1440 0.6412 0.6227; 0.1013 0.6477 0.8737; 0.0813 0.8934 0.2006; 0.1871 0.9093 0.4381; 0.0679 0.9074 0.6889; 0.2047 0.9010 0.9189; 0.3892 0.1106 0.1223; 0.3584 0.1128 0.3735; 0.3957 0.1136 0.6231; 0.3609 0.1125 0.8732; 0.3208 0.3474 0.1726; 0.4327 0.3465 0.4236; 0.3210 0.3476 0.6731; 0.4311 0.3457 0.9220; 0.3951 0.6114 0.1258; 0.3569 0.6147 0.3741; 0.3950 0.6128 0.6245; 0.3587 0.6143 0.8734; 0.3281 0.8478 0.1755; 0.4357 0.8475 0.4245; 0.3274 0.8472 0.6738; 0.4471 0.8441 0.9248; 0.6340 0.1423 0.1209; 0.6084 0.1376 0.3696; 0.6433 0.1439 0.6202; 0.6026 0.1354 0.8703; 0.5702 0.4021 0.1715; 0.6810 0.4037 0.4247; 0.5720 0.4097 0.6775; 0.6821 0.4133 0.9242; 0.6369 0.6366 0.1326; 0.6045 0.6385 0.3803; 0.6458 0.6432 0.6299; 0.6059 0.6402 0.8801; 0.5790 0.9003 0.1666; 0.6846 0.9060 0.4201; 0.5755 0.9072 0.6717; 0.7079 0.9100 0.9225; 0.8735 0.1256 0.1300; 0.8606 0.1079 0.3778; 0.8962 0.1159 0.6257; 0.8435 0.1393 0.8635; 0.8221 0.3559 0.1724; 0.9321 0.3444 0.4187; 0.8206 0.3539 0.6675; 0.9288 0.3643 0.9185; 0.8906 0.6181 0.1181; 0.8519 0.6164 0.3716; 0.8933 0.6050 0.6176; 0.8551 0.6519 0.8667; 0.8288 0.8531 0.1648; 0.9357 0.8399 0.4344; 0.8275 0.8506 0.6755"}}, "notes_on_the_results": {"doubts": ["In r²SCAN, the polar phase relaxed to a structure nearer to the monoclinic phase. It ended 0.15 Å rms from the pure monoclinic phase, with 0 atoms over 0.7 Å from its sites, and 18% of the way to the tetragonal phase."]}, "run_times": ["one phase's search with PET-MAD, and its r²SCAN+rVV10 relaxations in our DFT code, 5 runs (95 atoms): 400 to 1,063 s each on 4 vCPUs (AMD EPYC).", "one phase's search with PET-MAD, and its r²SCAN+rVV10 relaxations in our DFT code, 5 runs (95 atoms): 561 to 2,059 s each on 8 vCPUs (AMD EPYC).", "tighter r²SCAN+rVV10 relaxations of the phases in our DFT code, 5 runs (95 atoms): 74 to 211 s each on 8 vCPUs (AMD EPYC, Intel Xeon).", "one phase's r²SCAN+rVV10 relaxations in our DFT code as a clamped film, with starts and steps from PET-MAD, 5 runs (95 atoms): 124 to 248 s each on 8 vCPUs (AMD EPYC, Intel Xeon).", "r²SCAN+rVV10 single points in our DFT code, with a search for lower electronic states and Bader charges (95 atoms): 1,528 s on 8 vCPUs (Intel Xeon).", "the phases, bands and saddle relaxed again in r²SCAN, in our DFT code, with steps from PET-MAD (95 atoms): 528 s on 8 vCPUs (Intel Xeon).", "tighter r²SCAN relaxations of the phases in our DFT code (95 atoms): 228 s on 8 vCPUs (Intel Xeon).", "r²SCAN single points in our DFT code, with a search for lower electronic states (95 atoms): 409 s on 8 vCPUs (Intel Xeon).", "the phases, bands and saddle relaxed again in PBEsol, in our DFT code, with steps from PET-MAD (95 atoms): 1,346 s on 8 vCPUs (Intel Xeon).", "tighter PBEsol relaxations of the phases in our DFT code (95 atoms): 177 s on 8 vCPUs (Intel Xeon).", "PBEsol single points in our DFT code, with a search for lower electronic states (95 atoms): 124 s on 8 vCPUs (Intel Xeon).", "the phases, bands and saddle relaxed again in LDA, in our DFT code, with steps from PET-MAD (95 atoms): 1,611 s on 8 vCPUs (Intel Xeon).", "tighter LDA relaxations of the phases in our DFT code (95 atoms): 82 s on 8 vCPUs (AMD EPYC).", "LDA single points in our DFT code, with a search for lower electronic states (95 atoms): 164 s on 8 vCPUs (Intel Xeon).", "HSE06 single points in our DFT code, with a search for lower electronic states (95 atoms): 1,992 s on 16 vCPUs (Intel Xeon).", "HSE06 single points in our DFT code, with a search for lower electronic states (95 atoms): 12 s on one H100."]}